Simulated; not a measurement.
{"formula": "AgMgF3", "space_group": "Pnma", "property": "Bader charges", "method": {"name": "r²SCAN, with Bader's analysis of the density", "program": "our DFT code", "known_error": "In our tests on over 100 crystals, our DFT code's and VASP's mean charges of an element differed by 0.01 e in the median, and by about 0.3 e at most, in perchlorates, where our DFT code's match a calculation with all the electrons."}, "notes": ["A Bader charge is not an oxidation state: in a salt it's usually smaller, and in an alloy it also counts how the atoms share the space.", "Our own script averages the atoms' charges, and gives any maximum of the density on a bond between two like atoms of a non-metal or metalloid to those atoms.", "The remaining notes are on the crystal's structure and ground state.", "r²SCAN puts Cu's and Ag's filled d levels too high, so such a compound's gap is typically 1 to 2 eV too narrow, and can close."], "structure": {"cell": {"a": 5.539, "b": 7.773, "c": 5.53}, "sites": [["Ag", "4c", 0.015, 0.25, 0.5044], ["Mg", "4a", 0, 0, 0], ["F", "4c", 0.4925, 0.25, 0.4299], ["F", "8d", 0.2307, 0.5364, 0.2694]], "relaxed_in": "r²SCAN", "starting_structure": "a calculated one from the Alexandria database"}, "values": {"mean_charges_e": {"Ag": 0.79, "Mg": 1.79, "F": -0.86}, "mean_basin_volumes_Å3": {"Ag": 17.6, "Mg": 4.4, "F": 12.5}}, "ground_state": {"method": "r²SCAN", "program": "our DFT code", "energy_above_hull_meV_per_atom": 0, "magnetic_order": "none"}, "run_times": {"this_property": ["Our DFT code, r²SCAN single point with Bader charges (20 atoms, 150 k-points): 28 s on 4 vCPUs (AMD EPYC)."]}}